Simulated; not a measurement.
{"formula": "Li2Pb2NpO6", "space_group": "P-3", "property": "refractive index and optical absorption", "method": {"name": "r²SCAN+rVV10 by independent particles, moved to HSE06's gap, without excitons, local fields, phonons or spin–orbit coupling", "program": "dft", "known_error": "We have no test on magnets, and in our tests on 54 other crystals with direct gaps over 1.2 eV, it missed the refractive index measured below the gap by 3% on average."}, "notes": ["Spin–orbit coupling, which is left out, splits a partly filled f shell, and may change the gap and this spectrum markedly.", "The onsets share the error of HSE06's gap. We have no test on such magnets, and in our tests on four magnetic dioxides of actinides HSE06 missed the measured gap by 0.3 eV on average.", "Coordinates of k are in the reciprocal axes of the conventional cell.", "The remaining notes are on the crystal's structure and ground state.", "A partly filled 5f shell has several states in r²SCAN, and a calculation can end in one that is up to 0.1 eV per atom above the lowest, with another gap and another ranking of the magnetic orders.", "The ground state's moments on neptunium are the spins alone, without the orbital moments that spin–orbit coupling brings. The real moments on neptunium, and their order, may be quite different, or they may vanish.", "r²SCAN puts the filled 5f levels of neptunium too high and the empty ones too low, so the real gap may be much wider than r²SCAN's, as it was by 1.5 to 2 eV in our tests of three dioxides.", "With spin–orbit coupling a gap in r²SCAN+rVV10 is usually too narrow, so it needn't be nearer the real one than the gap without.", "r²SCAN+rVV10 can choose the wrong magnetic order, or give one to a crystal that really has none."], "caution": "The crystal's structure or ground state is in some doubt; see the notes after the results.", "values": {"refractive_index_at_long_wavelengths": 2.13, "electronic_permittivity": 4.52, "refractive_index_at_589_nm": 2.21, "refractive_index_at_589_nm_by_polarisation": {"across c": 2.21, "along c": 2.2}, "birefringence_at_long_wavelengths": 0.006, "birefringence_at_589_nm": 0.01, "abbe_number": 18, "onset_of_direct_absorption_at_1_per_μm_eV": 3.9, "onset_above_band_gap_eV": 0.78, "onset_of_direct_absorption_at_10_per_μm_eV": 4.03, "direct_absorption_at_589_nm_per_μm": 0, "efficiency_of_an_ideal_solar_cell_0.5_μm_thick_by_direct_absorption_percent": 0.3}, "structure": {"cell": {"a": 5.352, "c": 6.996}, "sites": [["Li", "2d", "1/3", "2/3", 0.0861], ["Pb", "2d", "1/3", "2/3", 0.6476], ["Np", "1a", 0, 0, 0], ["O", "6g", 0.012, 0.3259, 0.8353]], "relaxed_in": "r²SCAN+rVV10", "starting_structure": "a calculated one from the Alexandria database"}, "ground_state": {"method": "r²SCAN+rVV10", "program": "dft", "energy_above_hull_meV_per_atom": 63, "magnetic_order": "ferromagnetic", "kind_of_order_is_decided_in_this_method": false}, "notes_on_the_results": {"notes": ["Every transition is moved up by 1.35 eV, which makes the least direct gap 3.33 eV, as in HSE06. The band gap in HSE06 is 3.12 eV, and without phonons nothing is absorbed between the two.", "The transition across r²SCAN+rVV10's least direct gap, at a point near k = (0.66, −0.33, 0.25), is forbidden or nearly so: its Kane energy 2|p|²/m is under 0.01 eV. The first transition at that point whose mean Kane energy is 1 eV or more lies 2.05 eV higher.", "Direct absorption that is under 1 per μm, but can still matter in a thick piece, begins at the least direct gap of 3.33 eV.", "The polarisations' onsets lie close together: their spread, from where one reaches 1 per μm to where all do, is 0.07 eV.", "Up to 10 eV, the mean ε₂, smoothed by 0.1 eV, has peaks of 4.4 at 5.1 eV and 7.2 at 6.8 eV.", "Sunlight (AM1.5G) offers 1.3 mA/cm² above the band gap of 3.12 eV, of which a film 500 nm thick on a mirror, with no reflection at its front, absorbs 0.1 by direct transitions. With only the radiative loss of a perfect absorber with that gap, a film's efficiency would be 0.3%.", "In a magnet one shift for all transitions is crude, and those within an ion's own shell, which colour many such crystals, are missing. Local fields would lower the index and the absorption most for light polarised perpendicular to its layers. In our tests on four layered semiconductors, that index less the one within the layers was 0.2 to 0.6 too high, so a large birefringence may be half the real one, and a small one many times too small or of the wrong sign. With Pb and Np, spin–orbit coupling could lower the edge by anything from almost nothing to about 1.2 eV, and no value from this spectrum is corrected for that. If p, d or f levels of Pb and Np form a band edge, spin–orbit coupling mixes them, which can brighten a weak or forbidden transition, though not one that parity forbids. r²SCAN+rVV10 misplaces the f levels of Np, so the transitions from or to them are unreliable.", "The remaining notes are on the crystal's structure and ground state.", "The magnetic order is undecided, since the lowest states are too close to rank with confidence.", "The gap depends on the order: in r²SCAN+rVV10 and on the same k-points, another state, with opposed spins and no net moment, has a gap that is 0.06 eV wider."]}, "run_times": {"this_property": ["HSE06 single point with band energies, 2 runs (11 atoms, 48 k-points, bands at 4 k-points, spin-polarised): 57 to 93 s each on 16 vCPUs.", "PBEsol+U single point, 2 runs (11 atoms, 18 k-points, spin-polarised): 13 to 14 s each on 4 vCPUs (Intel Xeon).", "PBEsol+U search for the lowest filling of the orbitals (11 atoms, 18 k-points, spin-polarised, light settings): 2.3 min on 4 vCPUs (Intel Xeon).", "r²SCAN+rVV10 single point with independent-particle optics, 2 runs (11 atoms, 294 k-points, spin-polarised): 43 s (1 k-point for the optics, 29 empty bands) and 2.6 min (49 empty bands, k·p interpolation between the k-points) on 16 vCPUs (Intel Xeon).", "Together these used 1.7 vCPU-hours."]}}